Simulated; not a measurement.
{"formula": "LaAcBiN", "space_group": "P4/nmm", "property": "spin–orbit splittings at the band edges", "method": {"name": "r²SCAN with spin–orbit coupling", "program": "dft", "known_error": "In our tests on 11 semiconductors with no atom heavier than tellurium, r²SCAN's split-off energies were typically 5% under the measured ones (in Carrier and Wei, arXiv:cond-mat/0403409), while its gaps are usually too narrow, and its spin splittings have had only one test against measurement (Sakano et al., arXiv:1205.3005)."}, "notes": ["The bands, and so the gap, were made self-consistent with spin–orbit coupling, with no atom moved.", "The remaining notes are on the crystal's structure and ground state.", "Without spin–orbit coupling, the gap in r²SCAN+rVV10 of a compound of Pb, Bi or Po can be far wider than the real one, as it is in PbTe and Bi₂Te₃.", "With spin–orbit coupling a gap in r²SCAN+rVV10 is usually too narrow, so it needn't be nearer the real one than the gap without."], "structure": {"origin_choice": 2, "cell": {"a": 4.87, "c": 9.785}, "sites": [["La", "2a", 0.75, 0.25, 0], ["Ac", "2c", 0.25, 0.25, 0.3271], ["Bi", "2c", 0.25, 0.25, 0.7036], ["N", "2c", 0.25, 0.25, 0.0813]], "relaxed_in": "r²SCAN+rVV10", "starting_structure": "a calculated one from the Alexandria database"}, "values": {"r²SCAN_gap_without_the_coupling_eV": 0.13, "r²SCAN_gap_with_the_coupling_eV": 0.0}, "ground_state": {"method": "r²SCAN+rVV10", "program": "dft", "energy_above_hull_meV_per_atom": 0, "magnetic_order": "none"}, "notes_on_the_results": {"notes": ["With the coupling any gap is under 0.05 eV in this functional, so there are no band edges to tell of.", "The remaining notes are on the crystal's structure and ground state.", "Spin–orbit coupling takes the ground state's density of states at the Fermi level from 0.00 to 0.05 per eV per atom."]}, "run_times": {"this_property": ["r²SCAN single point, 2 runs (8 atoms): 15 s (75 k-points) and 18 s (192 k-points) on 4 vCPUs (Intel Xeon).", "r²SCAN single point with band energies, 3 runs (8 atoms, 100 k-points): from 22 s (bands at 3 k-points) to 29 s (bands at 78 k-points) on 4 vCPUs (Intel Xeon), summing to 74 s.", "r²SCAN+SOC single point with band energies (8 atoms, 64 k-points, with a search for the band edges over many further k-points): 3.3 min on 16 vCPUs (Intel Xeon).", "Together these used 60 vCPU-minutes."]}}